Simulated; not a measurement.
{"material": "amorphous Hf₇₂Si₂₈ oxide", "nominal_atomic_percent": {"Hf": 24.0, "O": 66.67, "Si": 9.33}, "how_its_cells_were_made": "The learned potential PET-MAD-S 1.6 cooled 6 melts of about 100 atoms (starting temperature 4200 to 4500 K) at 93 to 98 K/ps, with its pressure corrected to DFT's, to 45% of their starting temperature, and then to 300 K in a few ps. VASP, in r²SCAN+rVV10 without spin, then relaxed each glass's atoms and volume at 0 K. Springs kept the hot anions from pairing. So fast a quench leaves more disorder than a real glass has, and the composition may really crystallise or unmix.", "cell": "Number 3 of 6. One cell's values scatter about the glass's.", "atoms_in_the_cell": {"Hf": 24, "O": 66, "Si": 9}, "structure": {"method": "A learned potential's quench, last relaxed in r²SCAN+rVV10 by our DFT code.", "cubic_cell_side_angstrom": 10.563, "positions_angstrom": {"Hf": [[6.0, 10.28, 8.21], [0.93, 9.35, 10.01], [6.78, 2.83, 9.0], [10.21, 0.94, 2.31], [7.17, 7.54, 7.26], [2.28, 0.43, 6.8], [2.5, 5.86, 4.12], [4.12, 5.18, 7.46], [2.42, 2.65, 3.78], [1.13, 3.92, 6.34], [4.2, 8.32, 6.3], [2.83, 0.56, 1.42], [8.45, 3.97, 2.19], [1.44, 9.17, 4.08], [8.23, 9.66, 4.47], [9.93, 9.71, 7.29], [6.74, 0.72, 1.24], [9.27, 6.41, 5.06], [8.31, 8.86, 10.43], [4.87, 0.17, 3.83], [3.77, 8.16, 9.45], [0.93, 6.46, 8.27], [0.9, 6.73, 1.39], [0.84, 3.5, 0.49]], "O": [[3.98, 9.93, 7.62], [7.39, 2.88, 5.37], [1.81, 7.4, 10.09], [10.04, 5.45, 9.37], [7.38, 4.67, 8.88], [7.73, 7.69, 3.9], [5.54, 8.26, 8.47], [10.33, 8.1, 8.44], [2.87, 7.64, 4.91], [8.89, 5.1, 3.71], [6.0, 5.98, 2.85], [1.23, 4.3, 4.24], [1.5, 9.83, 8.22], [8.62, 10.54, 1.35], [5.1, 1.33, 9.33], [4.26, 3.73, 9.28], [0.36, 5.96, 6.31], [7.94, 7.11, 9.3], [8.94, 8.39, 5.96], [7.91, 9.38, 8.1], [1.97, 4.71, 8.05], [1.42, 2.47, 2.07], [4.99, 1.68, 5.16], [6.15, 9.14, 6.05], [2.95, 9.8, 10.37], [2.91, 1.93, 7.94], [8.54, 2.1, 8.67], [4.92, 0.01, 1.68], [4.9, 4.56, 1.02], [8.77, 0.61, 5.73], [0.14, 1.1, 7.37], [5.44, 3.66, 7.01], [6.93, 2.46, 0.37], [2.33, 4.91, 0.36], [9.8, 10.53, 9.4], [0.85, 9.63, 5.86], [4.58, 7.88, 0.67], [8.03, 5.99, 6.43], [3.06, 4.93, 5.83], [1.52, 0.56, 3.41], [9.95, 9.73, 3.52], [7.26, 8.04, 1.37], [9.86, 3.21, 6.08], [3.87, 1.65, 2.91], [6.85, 0.17, 3.44], [2.91, 7.3, 7.64], [1.96, 2.16, 5.63], [5.2, 8.31, 3.18], [3.0, 6.68, 2.27], [9.62, 2.62, 1.18], [0.74, 7.19, 3.43], [10.16, 8.14, 0.67], [3.9, 4.33, 3.42], [6.73, 10.15, 10.16], [2.87, 2.1, 0.08], [6.51, 1.42, 7.28], [6.52, 3.46, 2.77], [5.32, 6.59, 6.59], [8.13, 5.26, 0.73], [0.04, 5.05, 1.57], [2.86, 9.19, 2.46], [3.37, 10.03, 5.12], [0.47, 2.56, 9.39], [0.87, 0.15, 0.92], [9.24, 2.18, 3.68], [4.23, 6.08, 9.42]], "Si": [[5.33, 4.51, 2.58], [3.95, 8.02, 2.1], [3.87, 4.88, 10.44], [6.63, 7.46, 2.72], [3.71, 2.15, 9.28], [10.01, 1.53, 8.78], [8.87, 2.22, 5.28], [6.03, 2.45, 6.1], [8.42, 5.59, 9.73]]}}, "density": {"method": "The volume that VASP's r²SCAN+rVV10 gave after the learned potential's quench.", "known_error": "It was 4% from the measured density (root mean square) in 45 oxide glasses and dense films.", "g_per_cm3": 7.88}, "thermal_conductivity": {"method": "Calculated by the harmonic theory of Allen and Feldman, in r²SCAN+rVV10 without spin, by our plane-wave PAW DFT code. That relaxed the cell's atoms again at its volume, to 0.003 eV/Å, and found its force constants by perturbation theory, at 500 eV and Γ. They were interpolated to 4×4×4 wavevectors, with the long-ranged forces of the Born charges. A mode's diffusivity sums its couplings to the others by the heat flux, and we gave that sum's delta function a Gaussian's standard deviation of 1.2 meV, which is four spacings of the lower half of the modes. The modes have Bose–Einstein statistics, and the structure is frozen at every temperature. Anharmonicity, the long free paths of sound waves, any electrons' heat and a film's interfaces are left out.", "known_error": "It usually reads low, and it failed its check on films. For about 55 bulk oxide glasses at room temperature, it gave a median 0.8 of the measured value, and 0.65 to 1.1 for eight in ten. About a quarter of those were measured as diffusivities, which we multiplied by our own heat capacities. For 19 oxide and nitride films the median was 0.8 too, but that range was 0.5 to 1.6, and it predicted the changes between one laboratory's films no better than assuming none. In–Zn and In–Ga–Zn oxides read 0.45 to 0.75, and no oxide of Hf or Zr could be checked. Other temperatures are nearly unchecked, and the cold values can be much lower still, as Si₃N₄'s was at 100 K.", "at_300_k_w_per_m_k": 0.766, "along_x_y_and_z_at_300_k_w_per_m_k": [0.761, 0.748, 0.788], "by_temperature_w_per_m_k": {"100 K": 0.377, "150 K": 0.521, "200 K": 0.63, "250 K": 0.709, "300 K": 0.766, "400 K": 0.839, "500 K": 0.881, "600 K": 0.906}}, "dielectric_response": {"method": "Perturbation theory in r²SCAN+rVV10 by our DFT code, on a shifted 2×2×2 mesh, with the ions' part from the harmonic modes at Γ. One soft mode can dominate that part in a cell.", "known_error": "These weren't themselves checked against measurements. In 356 oxide cells both constants were a median 2% above those of a method in VASP, whose static constant erred by about 25% against measured oxides. That one was 1.6 to 1.8 times too high for five of nine films with much La or Zr, and only 0.4 to 0.6 of the four highest measured constants, those of Nb₂O₅, SrTa₂O₆, LaLuO₃ and a bismuth borate.", "electronic_dielectric_constant": 3.94, "static_dielectric_constant": 16.3, "mean_born_charges_e": {"Hf": 4.9, "O": -2.29, "Si": 3.7}}, "run_times": ["r²SCAN+rVV10 relaxation, perturbation theory with a field and Allen–Feldman sums in our DFT code (99 atoms): 749 s on 16 vCPUs (AMD EPYC)."]}